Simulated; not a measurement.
{"formula": "ScZrAu2", "space_group": "P4/mmm", "property": "magnetic ground state among collinear orders", "method": {"name": "r²SCAN", "program": "dft", "known_error": "On metals with no moment on V to Ni or in an f shell in our tests, it told rightly whether a magnet has a net moment or is an antiferromagnet in 4 of 7, gave moments to 7 of 18 that have no magnetic order, and made weak magnets' moments several times too large. Its competing phases and elements may have used any of our builds. Put on one zero, their energies agreed within 0.13 meV per atom in nine of ten, but about one magnetic run in fifty ended in another state."}, "notes": ["The moments are spins alone, and a site's is that within a sphere whose radius is about 0.4 of its atom's shortest bond.", "The values with spin–orbit coupling rest on a further run, with no atom moved and the spins started along c. All the others leave it out.", "The polarisation is averaged over about 0.1 eV.", "r²SCAN can give a metal moments that are too large, or that the real one lacks, and can choose the wrong order."], "caution": "Some of these results are doubtful; see the notes after them.", "values": {"magnetic_order": "ferromagnetic", "kind_of_order_is_decided_in_this_method": false, "net_moment_μB_per_formula_unit": 0.8, "magnetisation_T": 0.12, "site_moments_μB": {"Zr": 0.49}, "spin_polarisation_at_fermi_level_percent": 16, "with_spin_orbit": {"sizes_of_spin_moments_μB": {"Zr": 0.48}, "net_spin_moment_μB_per_formula_unit": 0.77}, "without_it_on_the_same_k_points": {"sizes_of_spin_moments_μB": {"Zr": 0.49}, "net_spin_moment_μB_per_formula_unit": 0.79}, "list_of_orders": [{"order": "spins opposed in none of the Zr–Zr pairs at 3.31 Å and all at 7.14 Å", "energy_meV_per_magnetic_atom": -1.2}, {"order": "spins opposed in none of the Zr–Zr pairs at 3.31 Å and half at 7.14 Å", "energy_meV_per_magnetic_atom": -0.2}, {"order": "parallel spins", "energy_meV_per_magnetic_atom": 0}, {"order": "spins opposed in 1/4 of the Zr–Zr pairs at 3.31 Å and all at 7.14 Å", "energy_meV_per_magnetic_atom": 14.6}]}, "structure": {"cell": {"a": 3.315, "c": 7.135}, "sites": [["Sc", "1a", 0, 0, 0], ["Zr", "1b", 0, 0, 0.5], ["Au", "2h", 0.5, 0.5, 0.2318]], "relaxed_in": "r²SCAN", "starting_structure": "a calculated one from the Alexandria database"}, "ground_state": {"method": "r²SCAN", "program": "dft", "energy_above_hull_meV_per_atom": 43}, "notes_on_the_results": {"notes": ["By their coarse meshes of k-points, the list's energies can be several meV off.", "Another structure of this formula, one built by analogy with a form of ScZrSi₂, in space group Amm2, lies 30 meV per atom below the crystal.", "The magnetic order is undecided, since the lowest states are too close to rank with confidence. One of them has opposed spins and no net moment, and the values are for another.", "This is the lowest state found from nine collinear starts. The list's distances and energies, per Zr, are from rougher runs with fewer k-points, on the structure relaxed from parallel spins. With the two compared states relaxed and with the full k-points, the best other state lies 0.1 meV per Zr higher. The list leaves out further states, from +31 up."]}}